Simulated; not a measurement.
{"title": "The resistivity that dilute N adds to ZrSi2", "method": "Plane-wave PAW DFT in our DFT code, at 570 eV with a Fermi–Dirac smearing of 0.1 eV. In a small cell of 72 sites, r²SCAN relaxed each defect from one or more shaken starts with no symmetry, and the lowest end was searched for lower electronic and magnetic states in each functional but LAK, which is run without spin, and only where r²SCAN finds no moment. A moment that gains under 0.01 eV is dropped. That form, and up to two within 0.2 eV of it, were then relaxed with their symmetry held in a large cell of 216 sites at the crystal's own lattice, which chose between them. The resistivity is that of a lone defect in the infinite metal, to all orders in the large cell's self-consistent potential (on 3×3×3 k-points), and is averaged over its equivalent sites and orientations. One at.% is one defect for each 100 of the crystal's atoms. At the Zr site and the Si site 4c (number 1), a separate search in that small cell began with the guest in holes beside the empty site, or in the place of an unlike neighbour that had moved onto it. A few of its lowest new ends were further starts, and were ranked in the large cell too. One is taken if it's lower by about 0.02 eV or more. At the Si site 4c (number 1), a lower form of another sort, with the guest well off that site or a host atom off its own, is given separately, as a pair. Its gain is from the final runs, while the energies of the next lowest ends are the relaxations', so the two can differ. PBEsol, RPBE and LAK take the same structure, scaled to their own volume of the crystal. It's the cold, dilute limit, with no phonons, clusters or Kondo effect, and with no spin–orbit coupling unless that is named.", "our tests": "In our r²SCAN tests on about ten symmetric defects in six good metals, a denser mesh or a smearing of 0.04 eV changed the resistivity by at most 2%, and a cell of half the size by at most 4% (or 5% for one very weak scatterer). On 28 impurities' places, about twice as many fresh starts of the same kinds found nothing lower by more than about 0.01 eV, but other kinds of start often did. The functionals' spread is no bound on the error. Every guest between the sites also had a separate search, which began with it in a host atom's place. That found a lower form for about one in twelve, all in compounds, and their records give that form or tell of it. About half of all the guests between the sites also had a wider search in VASP, which led to a form lower than ours for about 4% of them, so some of the rest probably have one too. Where H, B, C, N, O, F, P, S, Cl or Ar stands for a host atom, it was also searched from farther off that site. That found a lower form or pair at about one site in five, as their records say. Other guests had that search only in a few roomy hosts. About 600 of the searched sites also had a wider search in VASP, which led to a still lower form or pair at about 4% of them, so some of the rest probably have one too.", "lab check": "This method passed its lab check on elemental metals. The main method differed from the measured residual resistivities of 67 solutes and vacancies, in 12 elemental metals, by 30% on average, where our limit for passing is 35%. The 6 vacancies were off by a factor of 1.6 on average (5 too high), and the 12 solutes in cobalt by a factor of 1.6 on average (11 too low). The worst was a magnetic solute, too low by a factor of 4.9 in r²SCAN, but within a quarter in three other functionals. The main method differed from 6 less certain values, among them Ru's only two, by a factor of 2.3 on average. We found no measurement for Rh, Ir or a compound.", "host": {"formula": "ZrSi2", "structure": "C49", "space group": "Cmcm (63)", "a, b and c in r²SCAN, Å": [3.689, 14.871, 3.665]}, "defects": [{"defect": "N between the sites", "the added resistivity in the dilute limit, in µΩ·cm per at.%, as a mean over directions": {"r²SCAN": 35.2, "PBEsol": 32.5, "RPBE": 33.9, "LAK": 37.3}, "the methods' range, as % of their mean": 14, "that resistivity along each axis, in r²SCAN": {"a": 37.2, "b": 52.5, "c": 15.9}, "that resistivity from the small cell, in r²SCAN": {"relaxed": 33.4}, "the relaxed defect, in r²SCAN": {"nearest atoms' distances from it, Å (and those of their sites in the perfect crystal)": ["1 Si at 1.75 (1.63)", "2 Si at 2.01 (2.25)", "2 Zr at 2.16 (1.91)"], "largest move of a host atom, Å": 0.25, "swelling of the crystal at a fixed number of sites, Å³, from the stress": 10.9, "Bader charge, e": -2.22, "host atoms' median Bader charges, e": {"Zr": 1.44}}, "search": {"starts": 11, "of which ended in this form": 1, "next lowest ends, in r²SCAN": [{"eV higher, in the large cell": 0.01, "nearest atoms": {"Si": 2, "Zr": 2}, "shortest distance, Å": 1.72}, {"eV higher, in the large cell": 0.09, "nearest atoms": {"Si": 2}, "shortest distance, Å": 1.71}, {"eV higher, in the small cell": 0.18, "nearest atoms": {"Si": 2, "Zr": 2}, "shortest distance, Å": 1.78}]}, "doubts": ["Some of these results are doubtful; see the notes after them."], "notes_on_the_results": {"doubts": ["Another form lies within 0.04 eV, and may be the real one."]}}, {"defect": "N bound to a vacancy on the Zr site", "the added resistivity in the dilute limit, in µΩ·cm per at.%, as a mean over directions": {"r²SCAN": 80.2, "PBEsol": 76.2, "RPBE": 76.5, "LAK": 81.8}, "the methods' range, as % of their mean": 7, "that resistivity along each axis, in r²SCAN": {"a": 57.1, "b": 126.0, "c": 57.8}, "that resistivity from the small cell, in r²SCAN": {"relaxed": 84.4, "with the host's atoms left on their sites": 86.2}, "the relaxed defect, in r²SCAN": {"nearest atoms' distances from it, Å (and those of their sites in the perfect crystal)": ["1 Si at 1.77 (1.80)", "2 Si at 1.81 (2.20)"], "largest move of a host atom, Å": 0.42, "distance from the site's middle, Å": 1.64, "swelling of the crystal at a fixed number of sites, Å³, from the stress": -3.5, "Bader charge, e": -2.36, "host atoms' median Bader charges, e": {"Zr": 1.44}}, "search": {"starts": 12, "of which ended in this form": 1, "next lowest ends, in r²SCAN": [{"eV higher, in the large cell": 0.54, "nearest atoms": {"Si": 2}, "shortest distance, Å": 1.72}, {"eV higher, in the large cell": 0.64, "nearest atoms": {"Si": 2}, "shortest distance, Å": 1.7}, {"eV higher, in the small cell": 0.77, "nearest atoms": {"Si": 3}, "shortest distance, Å": 1.78}]}}, {"defect": "N bound to a vacancy on the Si site 4c (number 1)", "the added resistivity in the dilute limit, in µΩ·cm per at.%, as a mean over directions": {"r²SCAN": 29.0, "PBEsol": 27.4, "RPBE": 28.8, "LAK": 31.1}, "the methods' range, as % of their mean": 13, "that resistivity along each axis, in r²SCAN": {"a": 22.3, "b": 43.6, "c": 21.0}, "that resistivity from the small cell, in r²SCAN": {"relaxed": 29.0, "with the host's atoms left on their sites": 24.1}, "the relaxed defect, in r²SCAN": {"nearest atoms' distances from it, Å (and those of their sites in the perfect crystal)": ["1 Si at 1.80 (2.02)", "2 Zr at 2.19 (2.29)"], "largest move of a host atom, Å": 0.23, "distance from the site's middle, Å": 0.68, "swelling of the crystal at a fixed number of sites, Å³, from the stress": -2.2, "Bader charge, e": -1.82, "host atoms' median Bader charges, e": {"Zr": 1.44}}, "search": {"starts": 6, "of which ended in this form": 5, "next lowest ends, in r²SCAN": [{"eV higher, in the small cell": 0.31, "nearest atoms": {"Si": 2, "Zr": 2}, "shortest distance, Å": 1.92}]}, "doubts": ["Some of these results are doubtful; see the notes after them."], "notes_on_the_results": {"doubts": ["In r²SCAN it's only metastable, since the same atoms are 0.17 eV lower as a pair: N in a hole 2.0 Å from a vacancy on the Si site 4c (number 1)."]}}, {"defect": "N bound to a vacancy on the Si site 4c (number 2)", "the added resistivity in the dilute limit, in µΩ·cm per at.%, as a mean over directions": {"r²SCAN": 56.7, "PBEsol": 51.8, "RPBE": 57.8, "LAK": 61.3}, "the methods' range, as % of their mean": 17, "that resistivity along each axis, in r²SCAN": {"a": 28.9, "b": 125.0, "c": 16.7}, "that resistivity from the small cell, in r²SCAN": {"relaxed": 56.8, "with the host's atoms left on their sites": 46.7}, "the relaxed defect, in r²SCAN": {"nearest atoms' distances from it, Å (and those of their sites in the perfect crystal)": ["2 Si at 1.84 (2.14)", "1 Zr at 2.24 (2.15)"], "largest move of a host atom, Å": 0.3, "distance from the site's middle, Å": 0.83, "swelling of the crystal at a fixed number of sites, Å³, from the stress": 0.6, "Bader charge, e": -2.0, "host atoms' median Bader charges, e": {"Zr": 1.44}}, "search": {"starts": 6, "of which ended in this form": 4, "next lowest ends, in r²SCAN": [{"eV higher, in the large cell": 0.12, "nearest atoms": {"Si": 2, "Zr": 1}, "shortest distance, Å": 1.85}]}}], "lower pairs": [{"defect": "N in a hole 2.0 Å from a vacancy on the Si site 4c (number 1)", "the added resistivity in the dilute limit, in µΩ·cm per at.%, as a mean over directions": {"r²SCAN": 61.2, "PBEsol": 59.7, "RPBE": 58.3, "LAK": 61.7}, "the methods' range, as % of their mean": 6, "its energy less that of N bound to a vacancy on the Si site 4c (number 1), which has the same atoms, eV": {"r²SCAN": -0.17, "PBEsol": -0.09, "RPBE": -0.12}, "that resistivity along each axis, in r²SCAN": {"a": 40.5, "b": 102.0, "c": 41.1}, "that resistivity from the small cell, in r²SCAN": {"relaxed": 64.2, "with the host's atoms left on their sites": 70.7}, "the relaxed defect, in r²SCAN": {"nearest atoms' distances from it, Å (and those of their sites in the perfect crystal)": ["1 Si at 1.76 (1.68)", "2 Zr at 2.09 (2.05)"], "largest move of a host atom, Å": 0.17, "distance from the site's middle, Å": 2.01, "swelling of the crystal at a fixed number of sites, Å³, from the stress": 4.3, "Bader charge, e": -1.95, "host atoms' median Bader charges, e": {"Zr": 1.44}}, "search": {"starts": 7, "of which ended in this form": 1, "next lowest ends, in r²SCAN": [{"eV higher, in the large cell": 0.16, "nearest atoms": {"Si": 1, "Zr": 2}, "shortest distance, Å": 1.8}]}}], "where it sits": {"about": "Each place's energy over the lowest one's, in eV, with any host atom that it replaces returned to the crystal. Vibrations are left out, and this doesn't say how much dissolves. The energies depend on the host's chemical potentials, and are given at the two outer bounds, where one of its own point defects costs nothing. A compound that forms a second phase first can stop an eV or more short of either. A functional is left out if those defects lack it, or if in it they would form by themselves. A place that is lowest at both bounds is lowest at any composition, and otherwise these don't settle it.", "at the bound that is rich in Zr": {"between the sites": {"r²SCAN": 0.84, "PBEsol": 0.78, "RPBE": 0.76}, "bound to a vacancy on the Zr site": {"r²SCAN": 2.54, "PBEsol": 3.1, "RPBE": 2.44}, "bound to a vacancy on the Si site 4c (number 1)": {"r²SCAN": 0.17, "PBEsol": 0.09, "RPBE": 0.12}, "bound to a vacancy on the Si site 4c (number 2)": {"r²SCAN": 0.92, "PBEsol": 0.81, "RPBE": 0.79}, "in a hole 2.0 Å from a vacancy on the Si site 4c (number 1)": {"r²SCAN": 0.0, "PBEsol": 0.0, "RPBE": 0.0}}, "at the bound that is rich in Si": {"between the sites": {"r²SCAN": 1.43, "PBEsol": 1.33, "RPBE": 1.27}, "bound to a vacancy on the Zr site": {"r²SCAN": 0.0, "PBEsol": 0.0, "RPBE": 0.0}, "bound to a vacancy on the Si site 4c (number 1)": {"r²SCAN": 2.33, "PBEsol": 2.46, "RPBE": 2.11}, "bound to a vacancy on the Si site 4c (number 2)": {"r²SCAN": 3.07, "PBEsol": 3.19, "RPBE": 2.78}, "in a hole 2.0 Å from a vacancy on the Si site 4c (number 1)": {"r²SCAN": 2.16, "PBEsol": 2.37, "RPBE": 1.99}}, "halfway between those": {"between the sites": {"r²SCAN": 0.06, "PBEsol": 0.0, "RPBE": 0.02}, "bound to a vacancy on the Zr site": {"r²SCAN": 0.19, "PBEsol": 0.49, "RPBE": 0.22}, "bound to a vacancy on the Si site 4c (number 1)": {"r²SCAN": 0.17, "PBEsol": 0.21, "RPBE": 0.12}, "bound to a vacancy on the Si site 4c (number 2)": {"r²SCAN": 0.92, "PBEsol": 0.94, "RPBE": 0.79}, "in a hole 2.0 Å from a vacancy on the Si site 4c (number 1)": {"r²SCAN": 0.0, "PBEsol": 0.13, "RPBE": 0.0}}}, "series": ["The resistivity of N between the sites in conductors for wiring", "The resistivity of foreign atoms between the sites of ZrSi2", "The resistivity of N in place of an atom in conductors for wiring", "The resistivity of foreign atoms on the Zr site of ZrSi2", "The resistivity of foreign atoms on the Si site 4c (number 1) of ZrSi2", "The resistivity of foreign atoms on the Si site 4c (number 2) of ZrSi2", "The resistivity of N paired with a vacancy or a displaced atom in conductors for wiring"], "structures, in r²SCAN": {"crystal": {"primitive vectors, Å": [[0.0, 0.0, -3.6654], [-3.6887, 0.0, 0.0], [-1.8443, 7.4354, 0.0]], "atoms, Å": ["Zr -3.6887 1.575 -0.9164", "Zr -1.8443 5.8604 -2.7491", "Si -1.8443 0.7683 -2.7491", "Si -3.6887 6.6671 -0.9164", "Si -1.8443 3.7137 -0.9164", "Si -3.6887 3.7217 -2.7491"], "supercell, in primitive vectors": [[-3, 3, 0], [3, 3, 0], [-3, 1, -2]]}, "N between the sites": {"place in the crystal, Å": [-1.844, 2.079, -0.916], "nearest atoms, from there": ["N 0 0 0", "Si 0 1.75 0", "Si 0 -1.166 -1.64", "Si 0 -1.166 1.64", "Zr -2.098 -0.496 0", "Zr 2.098 -0.496 0", "Si 0 -2.917 0", "Si -1.93 1.676 -1.847", "Si 1.93 1.676 -1.847", "Si 1.93 1.676 1.847", "Si -1.93 1.676 1.847", "Si 0 1.629 -3.659", "Si 0 1.629 3.659", "Zr 1.839 -0.507 -3.604", "Zr -1.839 -0.507 -3.604", "Zr 1.839 -0.507 3.604", "Zr -1.839 -0.507 3.604", "Si -3.761 1.675 0", "Si 3.761 1.675 0", "Zr 0 3.753 -1.834", "Zr 0 3.753 1.834", "Si -3.774 -1.35 1.854", "Si -3.774 -1.35 -1.854", "Si 3.774 -1.35 -1.854", "Si 3.774 -1.35 1.854"]}, "N bound to a vacancy on the Zr site": {"place of the site that lost its atom, Å": [-3.689, 1.575, -0.916], "nearest atoms, from there": ["N 0 0.365 -1.597", "Si 1.538 -0.585 -1.661", "Si -1.538 -0.585 -1.661", "Si -1.716 -0.71 1.757", "Si 1.716 -0.71 1.757", "Si 0 2.071 1.742", "Si 0 2.137 -1.693", "Si 1.889 2.136 0.077", "Si -1.889 2.136 0.077", "Si 1.8 -2.26 -0.025", "Si -1.8 -2.26 -0.025", "Zr 0 -3.149 1.841", "Zr -3.67 0.002 -0.004", "Zr 3.67 0.002 -0.004", "Zr 0 0.011 3.676", "Zr 0 -3.186 -1.837", "Zr 0 -0.003 -3.864", "Si 1.83 -2.219 -3.569", "Si -1.83 -2.219 -3.569", "Si -1.844 2.143 3.677", "Si 1.844 2.143 3.677", "Si 1.836 2.15 -3.697", "Si -1.836 2.15 -3.697", "Si -3.707 2.15 -1.826", "Si 3.707 2.15 -1.826", "Si -3.702 2.155 1.84", "Si 3.702 2.155 1.84"]}, "N bound to a vacancy on the Si site 4c (number 1)": {"place in the crystal, Å": [-1.844, 0.768, -2.749], "nearest atoms, from there": ["N 0 0.114 -0.668", "Si 0 -1.4 -1.651", "Si 0 -1.494 1.793", "Zr 1.721 0.841 -1.805", "Zr -1.721 0.841 -1.805", "Zr -1.791 0.8 1.782", "Zr 1.791 0.8 1.782", "Zr 1.867 -2.405 0.032", "Zr -1.867 -2.405 0.032", "Si 0 2.952 1.804", "Si -1.822 2.982 -0.004", "Si 1.822 2.982 -0.004", "Si 0 3.038 -1.856", "Si -3.64 0 -0.004", "Si 3.64 0 -0.004", "Si 0 -0.064 3.641", "Si 0 -0.069 -3.706", "Si 3.67 -1.535 -1.828", "Si -3.67 -1.535 -1.828", "Si 3.684 -1.541 1.839", "Si -3.684 -1.541 1.839", "Si 0 -4.507 0.012", "Zr 1.827 -2.327 -3.635", "Zr -1.827 -2.327 -3.635", "Zr 1.831 -2.352 3.673", "Zr -1.831 -2.352 3.673"]}, "N bound to a vacancy on the Si site 4c (number 2)": {"place in the crystal, Å": [-1.844, 3.714, -0.916], "nearest atoms, from there": ["N -0.783 -0.268 0", "Si -1.691 0.023 -1.574", "Si -1.691 0.023 1.574", "Si 1.907 0.037 -1.862", "Si 1.907 0.037 1.862", "Zr 1.842 -2.088 0", "Zr 0.033 2.191 -1.862", "Zr 0.033 2.191 1.862", "Zr -1.879 -2.22 0", "Si 1.844 2.895 0", "Si -1.807 2.932 0", "Si 0.007 -2.956 -1.831", "Si 0.007 -2.956 1.831", "Si -0.014 -0.003 -3.58", "Si -0.014 -0.003 3.58", "Si 3.674 0.025 0", "Si -3.803 -0.032 0", "Si 0.008 -4.487 0", "Zr -1.847 -2.132 -3.635", "Zr -1.847 -2.132 3.635", "Zr -3.678 2.118 1.816", "Zr -3.678 2.118 -1.816", "Zr 1.844 -2.137 -3.672", "Zr 1.844 -2.137 3.672", "Zr 3.725 2.17 -1.838", "Zr 3.725 2.17 1.838"]}, "N in a hole 2.0 Å from a vacancy on the Si site 4c (number 1)": {"place of the site that lost its atom, Å": [-1.844, 0.768, -2.749], "nearest atoms, from there": ["N -2.009 -0.103 0", "Si 0.042 -1.389 1.769", "Si 0.042 -1.389 -1.769", "Zr -1.816 0.806 -1.869", "Zr -1.816 0.806 1.869", "Zr 1.841 0.804 -1.876", "Zr 1.841 0.804 1.876", "Zr 1.832 -2.332 0", "Zr -1.869 -2.339 0", "Si 1.817 2.912 0", "Si -0.002 2.935 -1.827", "Si -0.002 2.935 1.827", "Si -1.824 3.02 0", "Si 3.626 0.002 0", "Si 0.015 -0.044 -3.683", "Si 0.015 -0.044 3.683", "Si -3.765 -0.089 0", "Si 3.681 -1.53 1.839", "Si 3.681 -1.53 -1.839", "Si -0.007 -4.475 0", "Si -3.751 -1.644 1.898", "Si -3.751 -1.644 -1.898", "Zr -1.824 -2.338 -3.657", "Zr -1.824 -2.338 3.657", "Zr 1.83 -2.339 3.663", "Zr 1.83 -2.339 -3.663"]}}, "run_times": ["r²SCAN relaxation of the perfect crystal in our DFT code (6 atoms): 23 s on 8 vCPUs (AMD EPYC).", "r²SCAN relaxations from several starts, without symmetry, in our DFT code, 6 runs (72 to 73 atoms): 302 to 3,634 s each on 16 vCPUs (AMD EPYC, Intel Xeon).", "r²SCAN relaxation in our DFT code, 9 runs (216 to 217 atoms): 247 to 2,198 s each on 16 vCPUs (AMD EPYC, Intel Xeon, Intel Xeon Platinum 8375C, Intel Xeon Platinum 8488C).", "r²SCAN search for lower electronic states in our DFT code, 5 runs (72 to 73 atoms): 359 to 768 s each on 16 vCPUs (AMD EPYC, AMD EPYC 9755, Intel Xeon).", "PBEsol stresses of the perfect crystal, for its volume, in our DFT code (6 atoms): 41 s on 8 vCPUs (AMD EPYC).", "PBEsol search for lower electronic states in our DFT code, 5 runs (72 to 73 atoms): 184 to 371 s each on 16 vCPUs (AMD EPYC, Intel Xeon, Intel Xeon 6975P-C).", "RPBE stresses of the perfect crystal, for its volume, in our DFT code (6 atoms): 40 s on 8 vCPUs (AMD EPYC).", "RPBE search for lower electronic states in our DFT code, 5 runs (72 to 73 atoms): 155 to 339 s each on 16 vCPUs (AMD EPYC, Intel Xeon 6975P-C).", "r²SCAN residual resistivity in our DFT code, 14 runs (72 to 217 atoms): 133 to 836 s each on 16 vCPUs (AMD EPYC, AMD EPYC 9755, AMD EPYC 9R45, Intel Xeon, Intel Xeon 6975P-C).", "PBEsol residual resistivity in our DFT code, 4 runs (216 to 217 atoms): 252 to 715 s each on 16 vCPUs (AMD EPYC, AMD EPYC 9R45, Intel Xeon 6975P-C).", "RPBE residual resistivity in our DFT code, 4 runs (216 to 217 atoms): 307 to 1,014 s each on 16 vCPUs (AMD EPYC, AMD EPYC 9755, AMD EPYC 9R45).", "LAK stresses of the perfect crystal, for its volume, in our DFT code (6 atoms): 53 s on 8 vCPUs (AMD EPYC).", "LAK residual resistivity in our DFT code, in which at least one calculation stopped for want of memory, 2 runs: 376 to 456 s each on 16 vCPUs (AMD EPYC, AMD EPYC 9755).", "LAK residual resistivity in our DFT code, 2 runs (216 to 217 atoms): 34 to 40 s each on one H100.", "r²SCAN single point on the perfect supercell in our DFT code, 2 runs (72 to 216 atoms): 11 to 47 s each on 16 vCPUs (AMD EPYC).", "PBEsol single point on the perfect supercell in our DFT code (216 atoms): 28 s on 16 vCPUs (AMD EPYC).", "RPBE single point on the perfect supercell in our DFT code (216 atoms): 35 s on 16 vCPUs (AMD EPYC).", "r²SCAN stresses of the perfect crystal, for its volume, in our DFT code (6 atoms): 48 s on 8 vCPUs (AMD EPYC).", "r²SCAN relaxation in our DFT code, in which at least one calculation stopped for want of memory: 547 s on 16 vCPUs (Intel Xeon).", "r²SCAN relaxation in our DFT code (216 atoms): 36 s on one H100.", "PBEsol residual resistivity in our DFT code, in which at least one calculation stopped for want of memory: 332 s on 16 vCPUs (AMD EPYC).", "PBEsol residual resistivity in our DFT code (216 atoms): 33 s on one H100.", "RPBE residual resistivity in our DFT code, in which at least one calculation stopped for want of memory: 226 s on 16 vCPUs (AMD EPYC).", "RPBE residual resistivity in our DFT code (216 atoms): 33 s on one H100.", "LAK residual resistivity in our DFT code, 3 runs (216 atoms): 491 to 912 s each on 16 vCPUs (AMD EPYC, Intel Xeon)."]}